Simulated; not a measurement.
{"formula": "K2AgVS4", "space_group": "Fddd", "property": "spin–orbit splittings at the band edges", "method": {"name": "r²SCAN with spin–orbit coupling", "program": "dft", "known_error": "In our tests on 11 semiconductors with no atom heavier than tellurium, r²SCAN's split-off energies were typically 5% under the measured ones (in Carrier and Wei, arXiv:cond-mat/0403409), while its gaps are usually too narrow, and its spin splittings have had only one test against measurement (Sakano et al., arXiv:1205.3005)."}, "notes": ["The bands, and so the gap, were made self-consistent with spin–orbit coupling, with no atom moved.", "The crystal has an inversion, which with time reversal keeps every level twofold, so no band's spins are split.", "Coordinates of k are in the reciprocal axes of the conventional cell.", "The remaining notes are on the crystal's structure and ground state.", "r²SCAN+rVV10 puts Cu's and Ag's filled d levels too high, so such a compound's gap is typically 0.6 to 1.1 eV too narrow, and can close."], "values": {"r²SCAN_gap_without_the_coupling_eV": 1.54, "r²SCAN_gap_with_the_coupling_eV": 1.53, "valence_top_at": "near k = (0.5, 0, 0)", "conduction_bottom_at": "Γ", "valence_spin_splitting_meV": 0, "valence_spin_splitting_coefficient_α_eV_Å": 0, "conduction_spin_splitting_meV": 0, "conduction_spin_splitting_coefficient_α_eV_Å": 0}, "structure": {"origin_choice": 2, "cell": {"a": 5.765, "b": 12.811, "c": 21.943}, "sites": [["K", "16g", 0.125, 0.125, 0.443], ["Ag", "8a", 0.125, 0.125, 0.125], ["V", "8b", 0.125, 0.125, 0.625], ["S", "32h", 0.0787, 0.2733, 0.9332]], "relaxed_in": "r²SCAN+rVV10", "starting_structure": "a measured one from the Crystallography Open Database"}, "ground_state": {"method": "r²SCAN+rVV10", "program": "dft", "energy_above_hull_meV_per_atom": 0, "magnetic_order": "none"}, "notes_on_the_results": {"notes": ["Without the coupling, neither edge is a threefold level that lies clear of the other bands, so no split-off energy is given."]}, "run_times": {"this_property": ["r²SCAN single point, 2 runs (16 atoms): 11 s (32 k-points) and 20 s (120 k-points) on 4 vCPUs (AMD EPYC).", "r²SCAN single point with band energies (16 atoms, 32 k-points, bands at 43 k-points): 10 s on 16 vCPUs (AMD EPYC).", "r²SCAN single point with band energies, 2 runs (16 atoms, 32 k-points): 15 s (bands at 26 k-points) and 16 s (bands at 28 k-points) on 4 vCPUs (AMD EPYC).", "r²SCAN+SOC single point with band energies (16 atoms, 32 k-points, with a search for the band edges over many further k-points): 15 s on 16 vCPUs (AMD EPYC).", "Together these used 11 vCPU-minutes."]}}